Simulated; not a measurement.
{"formula": "Sn3O4", "space_group": "P2_1/c", "property": "quasiparticle band gap", "method": {"name": "G₀W₀ from r²SCAN, without phonons or spin–orbit coupling, but for the values that name the coupling", "program": "dft", "known_error": "In our tests on 25 oxides such as SnO₂, CaO and LaAlO₃, G₀W₀ from r²SCAN missed 12 measured band gaps by 0.4 eV on average, either way, and lay 0.3 above 13 edges of absorption."}, "notes": ["For the gap with spin–orbit coupling, each band edge is moved as the coupling moves it in r²SCAN.", "Excitons absorb light below this gap: by some tens of meV in a covalent semiconductor, by up to several tenths of an eV in an oxide, and by 1 to 4 eV where molecular ions or separate groups, such as NO₂⁻ or VO₄³⁻, hold them.", "The DFT code gives the quasiparticle levels, and our own scripts extrapolate them in plane waves and k-points and interpolate them onto a denser mesh of k-points.", "Coordinates of k are in the reciprocal axes of the conventional cell."], "values": {"band_gap_eV": 3.06, "gap_type": "indirect", "valence_top_at": "near k = (0.02, 0, −0.34)", "conduction_bottom_at": "near k = (0.5, 0.11, 0)", "least_direct_gap_eV": 3.29, "least_direct_gap_at": "zone-boundary point k = (0.5, 0, 0)", "numerical_error_eV": 0.08, "quasiparticle_weight_at_valence_top": 0.78, "quasiparticle_weight_at_conduction_bottom": 0.8, "gap_between_the_same_states_in_r²SCAN_eV": 2.11, "gap_between_the_same_states_with_bare_exchange_eV": 7.5, "band_gap_with_spin_orbit_eV": 3.05, "least_direct_gap_with_spin_orbit_eV": 3.29}, "measured": ["Measured on Sn3O4 (P21/c): band gap 2.46 eV (powder, nanostructure, UV-vis diffuse reflectance).", "Measured on Sn3O4 (P21/c): band gap 2.61 eV (nanostructure, diffuse reflectance)."], "structure": {"cell": {"a": 8.142, "b": 4.843, "c": 5.751, "beta": 94.85}, "sites": [["Sn", "2a", 0, 0, 0], ["Sn", "4e", 0.3263, 0.0018, 0.7091], ["O", "4e", 0.0965, 0.1975, 0.7245], ["O", "4e", 0.2313, 0.6802, 0.5028]], "relaxed_in": "r²SCAN+rVV10", "starting_structure": "a calculated one from the Materials Cloud three-dimensional crystals database, as copied in the data set Massive Atomic Diversity"}, "ground_state": {"method": "r²SCAN+rVV10", "program": "dft", "energy_above_hull_meV_per_atom": 25, "band_gap_eV": 2.08, "band_gap_with_spin_orbit_eV": 2.07, "magnetic_order": "none"}, "notes_on_the_results": {"notes": ["G₀W₀ starts from r²SCAN without rVV10, whose gap on this structure is 2.11 eV.", "On 32 k-points, with the screening and the empty bands cut off at 100 eV, G₀W₀'s gap is an unconverged 2.81 eV. Extrapolating the mesh, from 16 and 32 points, changes that by −0.01 eV. Extrapolating the basis, by runs with harder PAW files and cutoffs of up to 260 eV on a coarser mesh, and by a remainder that is fitted to higher cutoffs in small cells, changes it by +0.26 eV. An edge lies between the mesh's points, where the correction is interpolated. The numerical error is about ±0.08 eV, mostly from the basis.", "Spin–orbit coupling changes r²SCAN's gap by under 0.02 eV."]}, "run_times": {"this_property": ["G₀W₀@r²SCAN quasiparticle energies with their ground state, 4 runs (14 atoms): from 8 s (2 k-points, 579 bands, 100 eV screening cutoff) to 29 s (16 k-points, 579 bands, 100 eV screening cutoff) on 4 vCPUs (AMD EPYC), summing to 76 s.", "G₀W₀@r²SCAN quasiparticle energies with their ground state, 2 runs (14 atoms): 24 s (32 k-points, 579 bands, 100 eV screening cutoff) and 32 s (2 k-points, 2,241 bands, 260 eV screening cutoff) on 16 vCPUs.", "r²SCAN+rVV10 single point with band energies, 2 runs (14 atoms, 48 k-points): 6 s (bands at 4 k-points) and 7 s (bands at 10 k-points) on 4 vCPUs (AMD EPYC).", "r²SCAN single point, 2 runs (14 atoms): 6 s (48 k-points) and 15 s (160 k-points) on 4 vCPUs.", "r²SCAN single point with band energies, 4 runs (14 atoms, 48 k-points): from 7 s (bands at 24 k-points) to 20 s (bands at 97 k-points) on 4 vCPUs, summing to 48 s.", "r²SCAN+SOC single point with band energies (14 atoms, 48 k-points, with a search for the band edges over many further k-points): 3 s on one H100 GPU.", "Together these used 25 vCPU-minutes and 3 s of an H100."]}}